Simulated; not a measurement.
{"formula": "Sr2Bi2O5", "space_group": "P2_1/m", "property": "point defect", "of": {"defect": "interstitial H"}, "method": {"name": "DD-RSH-CAM supercell at one k-point, with the atoms held where r²SCAN left them after a search in PBEsol, and corrected for its size", "program": "VASP 6.6.1, with our DFT code for the band gap and the permittivities, and pydefect 0.10.1 for the correction"}, "notes": ["Charges from +1 to −1 were calculated, in a supercell of 54 atoms whose images lie 9.7 Å apart. There, at one mean-value k-point, away from Γ, VASP relaxed eleven defect structures with PBEsol, and then, with r²SCAN, the best at each charge that the defect held. A relaxation stops, often at its first step in the second functional, once it is predicted to gain under 4 meV more in the first or 8 meV in the second, and that gain is counted. One that runs out of steps may have up to 50 meV left. The size correction (after Kumagai and Oba) uses a static permittivity of 8.6 to 10.5 by axis.", "VASP then ran DD-RSH-CAM on four of the defect's structures and on the perfect cell, with the atoms held. Those are the states that were stable in r²SCAN or might become so, and the hybrid hasn't tested any other charge. The valence-band top is the perfect cell's highest level, moved by r²SCAN's step from its k-point to the true top, and the gap of 4.1 eV is DD-RSH-CAM's by our DFT code. These values leave out spin–orbit coupling, which narrows the ground state's gap by 0.06 eV. DD-RSH-CAM's share of exact exchange falls from 100% at short range to 24% at long range, which is the inverse of the crystal's electronic permittivity, and is half way between at 0.4 Å.", "Only its likeliest places were calculated, so a lower one may have been missed. Only the nearest neighbours are listed, so longer bonds may be left out.", "In our tests on nine oxides of Zn, Cd or main-group metals, DD-RSH-CAM's gap was always wider than the measured one, by 0.7 eV on average. So this gap may be too wide, and levels may lie nearer one edge or both than is given."], "caution": "Some of these results are doubtful; see the notes after them.", "values": {"host_band_gap_eV": 4.07, "stable_charges": [1, -1], "further_charges_may_be_stable": true, "transition_levels": [{"charges": "+1/-1", "above_valence_band_eV": 3.48, "below_conduction_band_eV": 0.58}]}, "structure": {"cell": {"a": 7.433, "b": 6.186, "c": 7.666, "beta": 104.49}, "sites": [["Sr", "2e", 0.1058, 0.25, 0.1495], ["Sr", "2e", 0.1325, 0.25, 0.6579], ["Bi", "2e", 0.617, 0.25, 0.0364], ["Bi", "2e", 0.6333, 0.25, 0.5256], ["O", "2e", 0.5162, 0.25, 0.7518], ["O", "4f", 0.1719, 0.5106, 0.4091], ["O", "4f", 0.1865, 0.5106, 0.9276]], "relaxed_in": "r²SCAN", "starting_structure": "a calculated one from the Materials Project"}, "ground_state": {"method": "r²SCAN", "program": "our DFT code", "energy_above_hull_meV_per_atom": 0, "magnetic_order": "none"}, "notes_on_the_results": {"notes": ["As the Fermi level rises through the gap, the defect's charge goes from +1 to −1. (+1/−1) lies 3.48 eV above the valence-band top and 0.58 eV below the conduction-band bottom. It takes more than one electron at once, but there the charge 0 lies 0.04 eV higher, so near that a negative U isn't shown.", "Counting from the valence-band top, the study from r²SCAN's energies, in HSE06's gap of 3.2 eV, has (+1/0) at 2.39 eV; (0/−1) unsettled at 2.84 eV. That puts (+1/0) 0.83 eV below HSE06's conduction-band bottom. That study's energy at a charge of 0 isn't plain r²SCAN's, whose self-interaction tends to spread a carrier. The trapped electron's energy is taken from its orbital, as calculated in the same structure without that carrier. Not all of that study's levels are settled.", "At a charge of +1, it has 1 O at 0.99 Å. At a charge of −1, it has 2 Bi at 2.16 Å, 2 O at 2.58 to 2.61 Å and 4 Sr at 2.85 to 3.09 Å.", "With self-interaction taken out, the study in r²SCAN traps an electron 0.83 eV from the conduction-band bottom, at a charge of 0. Methods can differ by half an eV or more on such a carrier, even on one structure.", "The remaining notes are on the crystal's structure and ground state.", "Without spin–orbit coupling, a wide gap in r²SCAN of an oxide of Bi is typically within about 10% of the measured edge of absorption."], "on_the_method": {"known_error": "This sort of defect wasn't checked systematically, but donors' levels deeper than 0.1 eV were 0.4 eV from measured ones on average, and anion vacancies' 0.2 eV."}}, "run_times": {"this_property": ["Our DFT code, r²SCAN DFPT permittivity and Born charges with their ground state (18 atoms, 48 k-points, further k-points of its own for the field's response): 42 s on 16 vCPUs (AMD EPYC).", "Our DFT code, RPA@r²SCAN dielectric matrix at one q-point with its ground state (18 atoms, 2 k-points, 1,424 empty bands, 150 eV screening cutoff): 42 s on 16 vCPUs (AMD EPYC).", "Our DFT code, DD-RSH-CAM single point (18 atoms, 24 k-points): 1.8 min on 16 vCPUs (AMD EPYC).", "Our DFT code, DD-RSH-CAM's screened stand-in single point with band energies (18 atoms, 24 k-points, bands at 3 k-points): 2.1 min on 16 vCPUs (AMD EPYC).", "Our DFT code, r²SCAN single point (18 atoms, 24 k-points): 19 s on 4 vCPUs (Intel Xeon Platinum 8259CL).", "Our DFT code, HSE06 single point with band energies (18 atoms, 24 k-points, bands at 3 k-points): 1.8 min on 16 vCPUs (AMD EPYC).", "Our DFT code, r²SCAN single point with band energies (18 atoms, 75 k-points, bands at 4 k-points): 19 s on 4 vCPUs (AMD EPYC).", "Our DFT code, r²SCAN DFPT Γ-point phonons, permittivity and Born charges with their ground state (18 atoms, 48 k-points, further k-points of its own for the field's response): 92 s on 16 vCPUs (AMD EPYC).", "pydefect, finite-size charge corrections, 16 runs: 2 to 4 s each on 4 vCPUs, summing to 41 s.", "Its runs, timed or not, include those on the perfect crystal, and the semilocal search for the defect's structures."]}}